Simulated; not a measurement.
{"formula": "C14H12FeN2O6", "space_group": "C2/c", "property": "electric field gradients and quadrupole couplings", "method": {"name": "r²SCAN+rVV10", "program": "dft", "known_error": "In our tests on 74 crystals, none a known magnet or with a U, 83 quadrupole couplings lay typically 10% from the measured ones, but small ones can be far off, and in four salts with nearly degenerate d orbitals Fe's Mössbauer splittings were mostly 1.6 to 3 times too large."}, "notes": ["The gradients are for atoms at rest. Vzz is the tensor's principal value of largest size. A coupling is the size of eQVzz/h, for the isotope's tabulated quadrupole moment Q (Stone, IAEA, INDC(NDS)-0833, 2021). A site's number counts its element's sites in the structure's order.", "The gradients are those of the magnetic state, whose order, uneven filling of the orbitals or slight distortion can give a site a gradient or an asymmetry that the structure's symmetry forbids. Where it makes a site's atoms differ, the largest is given. An NQR line leaves out the hyperfine field of that order, which would split it.", "Our tests had no ²H, and no ¹⁴N in a molecule. Where water or a CH₃, NH₃ or NH₄ group turns, a measured coupling is an average, and can be far smaller.", "The remaining notes are on the crystal's structure and ground state.", "Without a U, the gap in r²SCAN+rVV10 of a compound with moments on an open d shell can be several times too narrow.", "r²SCAN+rVV10 can choose the wrong magnetic order, or give one to a crystal that really has none."], "caution": "Some of these results are doubtful; see the notes after them.", "values": {"sites": {"N": {"Vzz_1e21_V_per_m2": -7.51, "asymmetry": 0.22, "Vzz_axis": "at 58° to its shortest bond (to C)", "isotope": "14N", "quadrupole_coupling_size_MHz": 3.71, "highest_NQR_line_MHz": 2.99}, "H1": {"Vzz_1e21_V_per_m2": 2.85, "asymmetry": 0.12, "isotope": "2H", "quadrupole_coupling_size_MHz": 0.197, "highest_NQR_line_MHz": 0.154}, "H2": {"Vzz_1e21_V_per_m2": 2.62, "asymmetry": 0.08, "isotope": "2H", "quadrupole_coupling_size_MHz": 0.181, "highest_NQR_line_MHz": 0.139}, "H3": {"Vzz_1e21_V_per_m2": 2.71, "asymmetry": 0.09, "isotope": "2H", "quadrupole_coupling_size_MHz": 0.187, "highest_NQR_line_MHz": 0.145}, "H4": {"Vzz_1e21_V_per_m2": 2.86, "asymmetry": 0.08, "isotope": "2H", "quadrupole_coupling_size_MHz": 0.197, "highest_NQR_line_MHz": 0.152}, "H5": {"Vzz_1e21_V_per_m2": 2.89, "asymmetry": 0.05, "isotope": "2H", "quadrupole_coupling_size_MHz": 0.199, "highest_NQR_line_MHz": 0.152}, "H6": {"Vzz_1e21_V_per_m2": 2.85, "asymmetry": 0.05, "isotope": "2H", "quadrupole_coupling_size_MHz": 0.197, "highest_NQR_line_MHz": 0.15}, "Fe": {"Vzz_1e21_V_per_m2": 16.4, "asymmetry": 0.14}, "C1": {"Vzz_1e21_V_per_m2": 3.73, "asymmetry": 0.34}, "C2": {"Vzz_1e21_V_per_m2": -2.4, "asymmetry": 0.84}, "C3": {"Vzz_1e21_V_per_m2": 4.47, "asymmetry": 0.17}, "C4": {"Vzz_1e21_V_per_m2": -2.41, "asymmetry": 0.93}, "C5": {"Vzz_1e21_V_per_m2": -3.55, "asymmetry": 0.12}, "C6": {"Vzz_1e21_V_per_m2": 2.92, "asymmetry": 0.13}, "C7": {"Vzz_1e21_V_per_m2": 2.8, "asymmetry": 0.16}, "O1": {"Vzz_1e21_V_per_m2": -13.3, "asymmetry": 0.56, "isotope": "17O", "quadrupole_coupling_size_MHz": 8.25, "highest_NQR_line_MHz": 2.35}, "O2": {"Vzz_1e21_V_per_m2": -12.2, "asymmetry": 0.67, "isotope": "17O", "quadrupole_coupling_size_MHz": 7.58, "highest_NQR_line_MHz": 2.12}, "O3": {"Vzz_1e21_V_per_m2": 17.4, "asymmetry": 0.68, "isotope": "17O", "quadrupole_coupling_size_MHz": 10.7, "highest_NQR_line_MHz": 3.0}}}, "structure": {"cell": {"a": 21.542, "b": 4.922, "c": 12.485, "beta": 92.19}, "sites": [["N", "8f", 0.0922, 0.0598, 0.4307], ["H", "8f", 0.057, 0.3706, 0.3371], ["H", "8f", 0.0897, 0.2766, 0.7563], ["H", "8f", 0.1233, 0.2241, 0.6317], ["H", "8f", 0.1358, 0.2472, 0.0177], ["H", "8f", 0.2329, 0.23, 0.9154], ["H", "8f", 0.2413, 0.1063, 0.2675], ["Fe", "4a", 0, 0, 0], ["C", "8f", 0.0482, 0.5055, 0.627], ["C", "8f", 0.0967, 0.2406, 0.351], ["C", "8f", 0.1048, 0.3792, 0.684], ["C", "8f", 0.1408, 0.1051, 0.9526], ["C", "8f", 0.1491, 0.2614, 0.2898], ["C", "8f", 0.1949, 0.0926, 0.8959], ["C", "8f", 0.1997, 0.0926, 0.3131], ["O", "8f", 0.0062, 0.3411, 0.5988], ["O", "8f", 0.0461, 0.2405, 0.1147], ["O", "8f", 0.1546, 0.4376, 0.2074]], "relaxed_in": "r²SCAN+rVV10", "starting_structure": "a measured one from the Crystallography Open Database"}, "ground_state": {"method": "r²SCAN+rVV10", "program": "dft", "energy_above_hull_meV_per_atom": 247, "magnetic_order": "antiferromagnetic"}, "notes_on_the_results": {"notes": ["By Löwdin's projections, N's p orbital along the axis of Vzz holds 1.57 electrons, and the two across it 1.18 each on average. These counts move charge from anions to cations, so they compare only between sites with like neighbours, and to about 0.03 electron. In our tests such counts followed large changes of a gradient, but not always those of about 10%.", "Where the asymmetry is near 1, Vzz's sign and axis say little."]}, "run_times": {"this_property": ["r²SCAN+rVV10 single point with electric field gradients (140 atoms, 40 k-points, spin-polarised): 9.4 min on 16 vCPUs (AMD EPYC).", "r²SCAN+rVV10 single point (140 atoms, 40 k-points, spin-polarised): 10 min on 16 vCPUs (AMD EPYC).", "Together these used 5.3 vCPU-hours."]}}